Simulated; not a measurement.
{"formula": "MnPd2Cu", "space_group": "I4/mmm", "property": "magnetic moments under pressure", "method": {"name": "r²SCAN, from cells of slightly less and more volume with the shape and atoms relaxed, at 0 K", "program": "dft", "known_error": "In our tests of r²SCAN on three strongly magnetic metals, the net moment's fall with pressure was within 12% of the measured one in two of them, but three times too small in YFe₂, and in 29 crystals whose d ln m/d ln V was 1 or more, another meta-GGA found no magnetic order in half, and typically differed by a factor of two in the rest."}, "notes": ["The remaining notes are on the crystal's structure and ground state.", "r²SCAN can give a metal moments that are too large, or that the real one lacks, and can choose the wrong order."], "values": {"log_moment_slope_with_log_volume": 0.31, "hydrostatic_bulk_modulus_GPa": 154}, "structure": {"cell": {"a": 4.023, "c": 6.946}, "sites": [["Mn", "2a", 0, 0, 0], ["Pd", "4d", 0, 0.5, 0.25], ["Cu", "2b", 0, 0, 0.5]], "relaxed_in": "r²SCAN", "starting_structure": "a calculated one from the Alexandria database"}, "ground_state": {"method": "r²SCAN", "program": "dft", "energy_above_hull_meV_per_atom": 11, "magnetic_order": "antiferromagnetic"}, "notes_on_the_results": {"notes": ["With 2% less and more volume (steps of 0.02 in ln V), and the shape and atoms relaxed, in the same magnetic order, the pressure changes by +3.24 and −2.92 GPa, which is a bulk modulus of 154 GPa. Each 1% of volume changes a by 0.37% and c by 0.25%.", "The integral of the spin density's size, which is 1.16 μB per atom, changes by −0.62% when squeezed and by +0.60% when stretched, so d ln m/d ln V is 0.31.", "The remaining notes are on the crystal's structure and ground state.", "The crystal lies 11 meV per atom above another structure of this formula, one from OQMD in space group P4/mmm."]}, "run_times": {"this_property": ["r²SCAN relaxation in a fixed cell, 7 runs (8 atoms, 720 k-points, spin-polarised, 1 step): 13 to 23 s each on 16 vCPUs (Intel Xeon), summing to 2.2 min."]}}